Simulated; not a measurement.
{"formula": "NaBiO2", "space_group": "C2/c", "property": "effective masses", "method": {"name": "r²SCAN without spin–orbit coupling or phonons, as the bare bands' conductivity masses, averaged over each edge's carriers at 300 K", "program": "The DFT code and BoltzTraP2 26.3.1", "known_error": "In our tests against HSE06 with spin–orbit coupling, r²SCAN's mean masses were 8% off for the electrons of 12 semiconductors and 13% off for the holes of nine, which were mostly too light."}, "notes": ["A carrier's mass is the harmonic mean over directions.", "The distance to the next band is the least at one k-point, among the states within 0.1 eV of the edge.", "Spin–orbit coupling on its heavy atoms can change the masses markedly.", "Coordinates of k are in the reciprocal axes of the conventional cell.", "The remaining notes are on the crystal's structure and ground state.", "The gap in r²SCAN is typically 20 to 30% too narrow, by our tests."], "structure": {"cell": {"a": 7.374, "b": 7.223, "c": 5.883, "beta": 127.64}, "sites": [["Na", "4e", 0, 0.1275, 0.25], ["Bi", "4e", 0, 0.6182, 0.25], ["O", "8f", 0.2114, 0.4237, 0.249]], "relaxed_in": "r²SCAN", "starting_structure": "a measured one from the Crystallography Open Database"}, "values": {"electron_mass_mₑ": 0.41, "electron_masses_by_direction_mₑ": {"at 14° from the normal to the bc plane": 0.28, "along b": 0.41, "at 14° from c": 0.85}, "electron_density_of_states_mass_mₑ": 0.45, "effective_density_of_conduction_states_at_300_K_per_cm3": 7.5e+18, "conduction_bottom_at": "zone-boundary point k = (0, 1, 0)", "distance_to_the_next_conduction_band_eV": 1.54, "hole_mass_mₑ": 0.84, "hole_masses_by_direction_mₑ": {"at 20° from c": 0.45, "along b": 0.99, "at 20° from the normal to the bc plane": 3.0}, "hole_density_of_states_mass_mₑ": 1.1, "effective_density_of_valence_states_at_300_K_per_cm3": 2.8e+19, "valence_top_at": "zone-boundary point k = (0, 1, 0)", "distance_to_the_next_valence_band_eV": 0.65}, "ground_state": {"method": "r²SCAN", "program": "dft", "energy_above_hull_meV_per_atom": 0, "magnetic_order": "none"}, "run_times": {"this_property": ["r²SCAN single point with band energies (8 atoms, 75 k-points, bands at 129 k-points): 10 s on 4 vCPUs (AMD EPYC).", "r²SCAN single point with band energies, 4 runs (8 atoms, 75 k-points): from 6 s (bands at 260 k-points) to 8 s (bands at 320 k-points) on 16 vCPUs (AMD EPYC), summing to 28 s.", "BoltzTraP2, band interpolation and Boltzmann transport (8 atoms, 2 bands, 649 irreducible k-points): 8 s on 4 vCPUs (Intel Xeon).", "Together these used 8.7 vCPU-minutes."]}}